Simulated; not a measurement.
{"formula": "ZrMoP", "space_group": "P-62m", "property": "shifts of the vibrations at Γ with pressure", "method": {"name": "harmonic modes at Γ, from force constants by perturbation theory in r²SCAN, in cells with 2% less and more volume, with the shape and atoms relaxed", "program": "The DFT code, with our own scripts for the modes and their slopes", "known_error": "In our only test on a metal, Sb, the slope was nearly twice the measured one, while in 14 insulators without moments, half of 62 measured slopes, all under 10 cm⁻¹ per GPa, were met within 0.4."}, "notes": ["A Grüneisen parameter is −d ln ν/d ln V, and a slope is that times the frequency over the bulk modulus, both at zero pressure and 0 K.", "In our tests, two codes' Grüneisen parameters differed by up to 0.15 for lines above 170 cm⁻¹, and mostly by up to 0.4 for those from 90 to 150, and none under 90 was compared. For a line near 90 cm⁻¹ that pressure softens fast, they were −5.9 and −4.4.", "In our tests on 20 non-magnetic metals in r²SCAN, 1.5 times the k-points along each axis changed the highest line's Grüneisen parameter by 3% or less in 18, and by 10 and 14% in the other two.", "The k-points can move a metal's low modes far: in our tests a denser mesh raised one by half in one metal, and made a large imaginary one real in another."], "caution": "Some of these results are doubtful; see the notes after them.", "values": {"highest_mode_slope_cm-1_per_GPa": 3.5, "highest_mode_gruneisen_parameter": 1.85, "least_gruneisen_parameter_of_modes_from_50_cm-1": 1.33, "modes": [{"frequency_cm-1": 136, "symmetry": "E′", "allowed_in": "Raman and infrared", "gruneisen_parameter": 1.8, "slope_cm-1_per_GPa": 1.2, "kinetic_energy_and_motion": "Zr 78%"}, {"frequency_cm-1": 167, "symmetry": "A2″", "allowed_in": "infrared", "gruneisen_parameter": 1.7, "slope_cm-1_per_GPa": 1.4, "kinetic_energy_and_motion": "Mo 44%, Zr 42%"}, {"frequency_cm-1": 174, "symmetry": "A1′", "allowed_in": "Raman", "gruneisen_parameter": 2.05, "slope_cm-1_per_GPa": 1.7, "kinetic_energy_and_motion": "Zr 99%"}, {"frequency_cm-1": 176, "symmetry": "E″", "allowed_in": "Raman", "gruneisen_parameter": 2.17, "slope_cm-1_per_GPa": 1.9, "kinetic_energy_and_motion": "Zr 96%"}, {"frequency_cm-1": 185, "symmetry": "A2′", "allowed_in": "neither Raman nor infrared", "gruneisen_parameter": 1.48, "slope_cm-1_per_GPa": 1.3, "kinetic_energy_and_motion": "Mo 54%, Zr 46%"}, {"frequency_cm-1": 186, "symmetry": "E″", "allowed_in": "Raman", "gruneisen_parameter": 1.88, "slope_cm-1_per_GPa": 1.7, "kinetic_energy_and_motion": "Mo 96%"}, {"frequency_cm-1": 197, "symmetry": "A2′", "allowed_in": "neither Raman nor infrared", "gruneisen_parameter": 2.08, "slope_cm-1_per_GPa": 2.0, "kinetic_energy_and_motion": "Zr 54%, Mo 46%"}, {"frequency_cm-1": 208, "symmetry": "E′", "allowed_in": "Raman and infrared", "gruneisen_parameter": 2.1, "slope_cm-1_per_GPa": 2.1, "kinetic_energy_and_motion": "Mo 54%, Zr 44%"}, {"frequency_cm-1": 217, "symmetry": "E′", "allowed_in": "Raman and infrared", "gruneisen_parameter": 1.33, "slope_cm-1_per_GPa": 1.4, "kinetic_energy_and_motion": "Mo 70%, Zr 16%"}, {"frequency_cm-1": 264, "symmetry": "A1′", "allowed_in": "Raman", "gruneisen_parameter": 1.63, "slope_cm-1_per_GPa": 2.1, "kinetic_energy_and_motion": "Mo 99%"}, {"frequency_cm-1": 295, "symmetry": "A1″", "allowed_in": "neither Raman nor infrared", "gruneisen_parameter": 1.46, "slope_cm-1_per_GPa": 2.1, "kinetic_energy_and_motion": "P 100%"}, {"frequency_cm-1": 312, "symmetry": "A2″", "allowed_in": "infrared", "gruneisen_parameter": 1.65, "slope_cm-1_per_GPa": 2.5, "kinetic_energy_and_motion": "P 84%, Zr 16%"}, {"frequency_cm-1": 332, "symmetry": "E′", "allowed_in": "Raman and infrared", "gruneisen_parameter": 2.03, "slope_cm-1_per_GPa": 3.3, "kinetic_energy_and_motion": "P 88%; stretches Mo–P"}, {"frequency_cm-1": 340, "symmetry": "E′", "allowed_in": "Raman and infrared", "gruneisen_parameter": 1.97, "slope_cm-1_per_GPa": 3.3, "kinetic_energy_and_motion": "P 86%; stretches Mo–P"}, {"frequency_cm-1": 385, "symmetry": "E′", "allowed_in": "Raman and infrared", "gruneisen_parameter": 1.47, "slope_cm-1_per_GPa": 2.8, "kinetic_energy_and_motion": "P 83%; stretches Mo–P"}, {"frequency_cm-1": 391, "symmetry": "A2″", "allowed_in": "infrared", "gruneisen_parameter": 1.85, "slope_cm-1_per_GPa": 3.5, "kinetic_energy_and_motion": "P 88%; stretches Mo–P"}], "bulk_modulus_GPa": 206, "percent_change_of_axes_for_1_percent_of_volume": {"a": 0.32, "c": 0.36}}, "structure": {"cell": {"a": 6.938, "c": 3.445}, "sites": [["Zr", "3f", 0.4034, 0, 0], ["Mo", "3g", 0.7485, 0, 0.5], ["P", "1a", 0, 0, 0], ["P", "2d", "1/3", "2/3", 0.5]], "relaxed_in": "r²SCAN", "starting_structure": "a calculated one from the Materials Project"}, "ground_state": {"method": "r²SCAN", "program": "dft", "energy_above_hull_meV_per_atom": 0, "magnetic_order": "none"}, "notes_on_the_results": {"notes": ["If it's really a metal, free electrons largely hide the infrared lines.", "A separate calculation of its harmonic spectrum, by frozen waves, found no imaginary mode at its own wavevectors."]}, "run_times": {"this_property": ["r²SCAN relaxation in a fixed cell, 5 runs (9 atoms, 686 k-points): from 8 s (2 steps) to 12 s (3 steps) on 16 vCPUs (AMD EPYC), summing to 50 s.", "r²SCAN DFPT Γ-point phonons with their ground state, 3 runs (9 atoms, 686 k-points): 8.0 to 8.6 min each on 16 vCPUs (AMD EPYC), summing to 25 min.", "Together these used 6.9 vCPU-hours."]}}